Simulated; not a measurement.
{"formula": "Sb2Se3", "space_group": "Pnma", "property": "the optical frequencies, with the atoms that move in each", "method": {"name": "lattice dynamics at Γ, starting from the crystal as relaxed in OFR2", "program": "VASP 6.6.1", "run_in": "OFR2", "as_run": ["VASP calculated the vibrations at Γ from displacements in OFR2, for the relaxed crystal."], "in_general": "The harmonic frequencies at the zone centre of the primitive cell are calculated in the ground state's own method and magnetic order, for a metal or an insulator. They leave out the longitudinal shift, anharmonicity and the rest of the zone, so they can't show that a crystal is stable. Against 15 or more crystals' measurements, r²SCAN's and HSE06's highest frequency was typically 2 or 3% off, more if soft. Our DFT code gives the force constants, or VASP the forces on displaced atoms, from which our own scripts take them. The scripts impose the crystal's symmetry and the acoustic sum rule, and find the modes."}, "notes": ["VASP calculated the vibrations at Γ from displacements in OFR2, for the relaxed crystal."], "caution": "Some of these results are doubtful; see the notes after them.", "values": {"lowest_optical_vibration_at_Γ_in_cm⁻¹": 15, "highest_vibration_at_Γ_without_the_longitudinal_shift_in_cm⁻¹": 225}, "structure": {"cell": {"a": 12.005, "b": 3.974, "c": 11.443}, "sites": [["Sb", "4c", 0.0287, 0.25, 0.1705], ["Sb", "4c", 0.3546, 0.25, 0.9622], ["Se", "4c", 0.0523, 0.25, 0.6305], ["Se", "4c", 0.2108, 0.25, 0.3057], ["Se", "4c", 0.3718, 0.25, 0.5523]], "relaxed_in": "OFR2", "starting_structure": "a measured one from the Crystallography Open Database"}, "notes_on_the_results": {"notes": ["Optical vibrations at Γ in cm⁻¹, each with the element that has the largest share of its kinetic energy: 15 (56% Sb), 29 (57% Sb), 35 (55% Sb), 39 (69% Sb), 43 (76% Sb), 44 (87% Sb), 45 (86% Sb), 50 (55% Se), 51 (79% Sb), 51 (78% Sb), 54 (73% Sb), 55 (74% Sb), 55 (52% Se), 57 (59% Sb), 61 (64% Sb), 63 (57% Sb), 70 (56% Sb), 81 (51% Sb), 85 (60% Se), 86 (51% Sb), 90 (58% Se), 90 (65% Se), 91 (69% Se), 97 (60% Se), 99 (62% Sb), 101 (87% Se), 105 (60% Se), 109 (96% Se), 113 (97% Se), 115 (96% Se), 117 (94% Se), 125 (97% Se), 126 (97% Se), 129 (89% Se), 130 (85% Se), 131 (88% Se), 131 (90% Se), 146 (72% Se), 148 (73% Se), 149 (76% Se), 150 (79% Se), 157 (88% Se), 160 (87% Se), 172 (71% Se), 174 (68% Se), 179 (76% Se), 183 (50% Se), 183 (52% Se), 185 (73% Se), 188 (67% Se), 198 (63% Se), 201 (60% Se), 205 (63% Se), 208 (58% Se), 209 (57% Se), 219 (56% Se), 225 (58% Se). In a polar crystal these are the transverse frequencies.", "The lowest frequency is too near zero to tell whether the crystal would distort, since for such a vibration a real one under 20 cm⁻¹ can't be told from an imaginary one.", "Each element's frequency in cm⁻¹, if one of its atoms moved in every primitive cell, all in step, with the other atoms held, as a root mean square over sites and directions: Sb 113 and Se 134. That leaves out the forces between an atom and its own copies, the nearest 4.0 Å away, so an atom that moved alone could be far faster. The root mean square of all the frequencies at Γ, with the three acoustic ones as zero, is 126 cm⁻¹."], "on_the_method": {"caveats": ["The lowest frequency is too near zero to tell whether the crystal would distort, since for such a vibration a real one under 20 cm⁻¹ can't be told from an imaginary one."]}}, "run_times": {"this_calculation": ["VASP, OFR2 forces in one displaced cell for Γ phonons, 40 runs (20 atoms): from 5.1 min (40 k-points) to 1.7 h (162 k-points) on 16 vCPUs, summing to 12 h."]}}